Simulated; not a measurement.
{"formula": "Ni2Pt6B", "space_group": "Fm-3m", "property": "a calculation that gave no result", "of": {"calculation": "magnetocrystalline anisotropy", "settings": {"functional": "r2SCAN", "self-consistent": false}}, "method": {"name": "magnetocrystalline anisotropy, for the crystal as relaxed in r²SCAN", "program": "dft"}, "notes": ["The remaining notes are on the crystal's structure and ground state.", "r²SCAN can give a metal moments that are too large, or that the real one lacks, and can choose the wrong order."], "caution": "The crystal's structure or ground state is in some doubt; see the notes after the results.", "structure": {"cell": {"a": 7.968}, "sites": [["Ni", "8c", 0.25, 0.25, 0.25], ["Pt", "24e", 0.2579, 0, 0], ["B", "4a", 0, 0, 0]], "relaxed_in": "r²SCAN", "starting_structure": "a calculated one from the Alexandria database"}, "ground_state": {"method": "r²SCAN", "program": "dft", "energy_above_hull_meV_per_atom": 97, "magnetic_order": "antiferromagnetic"}, "notes_on_the_results": {"notes": ["The anisotropy is not settled, since the finest k-mesh gives K = 1.21 MJ/m³, but only to within about 0.45. Spin–orbit coupling is added to the collinear state by second variation. In r²SCAN the spin moments within atomic spheres are Ni ±1.19, Pt ±0.08 μB. The finest k-mesh has 5,292 points, with 142 empty bands and a smearing of 0.1 eV.", "The remaining notes are on the crystal's structure and ground state.", "In its magnetic order, a distortion strains the crystal by up to 1.1%, which is averaged out in the structure that is given."]}, "run_times": {"this_calculation": ["r²SCAN single point with force-theorem magnetic anisotropy, 3 runs (18 atoms, 196 k-points, spin-polarised): from 60 s to 7.1 min (5,292-point k-mesh for the non-self-consistent bands) on 16 vCPUs (AMD EPYC), summing to 11 min.", "pymatgen, Ewald sums of magnetic dipoles: 1 s on 4 vCPUs (Intel Xeon).", "Together these used 3.0 vCPU-hours."]}}